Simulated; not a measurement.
{"formula": "In2SbAs", "space_group": "P-4m2", "property": "core-level binding energy in X-ray photoemission", "of": {"line": "As 3d5/2"}, "method": {"name": "HSE06 without the valence electrons' spin–orbit coupling, with a core electron taken out of one atom in a supercell of 32 atoms, and the valence electrons relaxed (ΔSCF)", "program": "The DFT code for the core holes in HSE06, with its own PAW data, and the DFT code for the rest", "known_error": "In our tests without moments, this calculation in HSE06 put 15 measured lines of elements past Ti too low by 0.4 to 2.8 eV, so only differences between one element's crystals should be set against measurements. None of those tests took the electron out of a crystal that is treated as having no gap, as is done here."}, "notes": ["The energies are the calculation's own, with no measured line to set their scale. In the supercell, the DFT code's search for a lower state of the electrons was off. Satellites, vibrations and surfaces are left out."], "caution": "The crystal's structure or ground state is in some doubt; see the notes after the results.", "structure": {"cell": {"a": 4.456, "c": 6.309}, "sites": [["In", "2g", 0, 0.5, 0.2669], ["Sb", "1a", 0, 0, 0], ["As", "1c", 0.5, 0.5, 0.5]], "relaxed_in": "r²SCAN+rVV10", "starting_structure": "an ordered model of a disordered alloy, made by putting other elements into a structure from the Materials Project or the Crystallography Open Database and relaxing it with the learned potential PET-OMat"}, "values": {"binding_energy_from_the_fermi_level_eV": 40.05, "counted_from": "the Fermi level"}, "ground_state": {"method": "r²SCAN+rVV10", "program": "dft", "energy_above_hull_meV_per_atom": 23, "magnetic_order": "none"}, "notes_on_the_results": {"notes": ["The same calculation in plain r²SCAN gives 41.01 eV. Part of that difference is the core's own, and alike in all of the element's crystals.", "In rigid bands the hole's electron would lie 1.12 eV above the Fermi level on average, so it was taken out of the supercell. The charged supercell's potential is aligned by the far atoms, with no other correction for its images. The crystal may not screen that charge fully, which would leave the energy a little too low. We haven't tested the supercell's size in HSE06. In HSE06 its levels on this calculation's k-points leave a gap of 0.1 eV. The Fermi level's place within it is set by the smearing, so an energy that is counted from it is uncertain by up to that much.", "With the hole, the DFT code held the valence electrons' net moment at zero.", "The DFT code warns that the energy may depend on the supercell's size.", "The remaining notes are on the crystal's structure and ground state.", "Another structure of this formula, one from Alexandria in space group I-42d, lies 13 meV per atom below the crystal.", "The ground state's bands, in r²SCAN+rVV10, touch or overlap only slightly, and that functional can close a real gap."]}, "run_times": {"this_property": ["HSE06 single point (4 atoms, 216 k-points): 28 s on 16 vCPUs (AMD EPYC).", "r²SCAN+rVV10 single point (4 atoms, 216 k-points): 12 s on 4 vCPUs (Intel Xeon).", "r²SCAN single point (4 atoms, 216 k-points): 13 s on 4 vCPUs (Intel Xeon).", "HSE06 ΔSCF core-level binding energy from a ground state and a spin-polarised core-hole run (32 atoms, 3×3×3 k-mesh): 8.4 min on 16 vCPUs (Intel Xeon).", "r²SCAN ΔSCF core-level binding energy from a ground state and a spin-polarised core-hole run (32 atoms, 3×3×3 k-mesh): 2.2 min on 16 vCPUs (Intel Xeon).", "Together these used 3.0 vCPU-hours."]}}